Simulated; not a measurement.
{"material": "amorphous SiO₂/largely crystalline HfO₂ with an oxide layer of 75% Ca and 25% Sc", "family": "dipole layers between amorphous silica and largely crystalline hafnia", "design": {"dopant": "Ca", "codopant": "Sc", "share": 25}, "added_cations_1e14_per_cm2": {"Ca": 5.44, "Sc": 1.81}, "method": "Learned potentials made this structure. NEP89 quenched the two films, and PET-MAD relaxed them, and then, with every mass set to 25 u, melted the middle of the stack at 5000 K, held it at 3200 K for 4.5 ps, cooled it to 1400 K in 9 ps and then to 100 K, and relaxed it. r²SCAN at 500 eV (PAW, Γ point, dipole correction) then relaxed it for up to 12 steps, towards 0.12 eV/Å. Atoms tagged 0 stayed where the potentials put them, and those tagged 2 moved as one body. The undoped stacks' and crystalline oxides' values were calculated beforehand in the DFT code, with the same PAW files. A threshold shift is the vacuum step of a blank, which is the same stack with a layer of HfO₂, less this stack's.", "check_against_measurements": "This method missed its check: for six elements, differences between mean shifts were 0.32 V off, where 0.25 was allowed and predicting no change gives 0.44. That supports a large change's direction, and not its size. The other quantities are unchecked. No measured shift was compared for Ca. Measured with Sc alone, in other stacks: −0.05 V for a whole film of its oxide, with fixed charge taken out (Adachi et al., ECS Transactions 11(4), 157, 2007).", "limits": "There is no silicon channel, gate metal or fixed charge, and the layer was put at the interface by hand. The potentials have no explicit long-range electrostatics. PET-MAD's energies favour large dipoles more than r²SCAN's do, so it probably exaggerates differences between layers. The slab's free faces can set its gap. The melt's height is fixed by an assumed volume for each oxide, which the added thickness mostly repeats.", "note": "This is one small glass. Its step scatters from glass to glass by 0.6 to 1.2 V, depending on the layer, so only the mean of many is a prediction. A state's shares are as the DFT code divides it among the atoms, and another division would give other shares.", "zero_of_the_shifts": "The blank only adds HfO₂ to HfO₂, which should shift nothing, yet its vacuum step lies 0.26 ± 0.05 V from that of the stack with no layer, for an unknown cause. So the zero of these shifts is unsure by about that much, and those from the blank were mostly more negative than the measured ones.", "threshold_shift_of_all_cells_V": {"mean": -0.64, "standard_error": 0.078, "cells": 128, "mean_from_the_stack_with_no_layer": -0.376}, "r2SCAN": {"vacuum_step_hafnia_less_silica_eV": -1.017, "slab_gap_eV": 4.173, "highest_filled_state_shares": {"O": 0.96, "Si": 0.0, "Hf": 0.04, "Ca": 0.0, "Sc": 0.0}, "lowest_empty_state_shares": {"O": 0.42, "Si": 0.01, "Hf": 0.56, "Ca": 0.01, "Sc": 0.0}, "threshold_shift_V": -0.844, "largest_force_left_eV_per_angstrom": 0.046, "dopants": {"Ca": {"effective_coordination_number": 4.78, "oxygen_bond_angstrom": 2.331, "share_of_its_oxygens_on_Si": 0.57, "share_of_its_oxygens_on_Hf": 0.65}, "Sc": {"effective_coordination_number": 4.82, "oxygen_bond_angstrom": 2.066, "share_of_its_oxygens_on_Si": 0.4, "share_of_its_oxygens_on_Hf": 0.6}}, "Si_O_Si_bridges": 41, "oxygens_on_one_Si": 14, "O_O_bonds": 0}, "structure_from_the_learned_potentials": {"cell_angstrom": [10.5, 10.5, 28.0], "elements": "O O O O Si O Si O O O O O Si O O Si Si Si O Si Si O O O Si O Si O O Si O O O Si O O O O O Si Si O O Si O O O O O Si Si O O O O O O Si Si O Si O O O Si Si O O Si O O Si O Hf Hf O O O O O O O O O O O O Hf O O Hf Hf O O O Hf Hf O O Hf O Hf Hf O Hf Hf Hf Hf O O Hf O Hf O O O O O O O O O O Hf O O O O Hf Hf Hf Hf O O O O Hf O Hf O O Hf O O O O O Ca O O Ca O Ca Ca Sc O Sc O Ca Ca O", "tags": "01001111001000010100011011110001001000001110110010001011111100011010110121211222221112211222122211121112112111222212111121112122211212222221211111111111111111111", "positions_angstrom": [[7.958, 3.794, 7.384], [4.48, 5.943, 10.061], [5.118, 6.359, 5.084], [9.864, 5.05, 5.833], [2.932, 9.644, 9.292], [0.902, 2.923, 9.59], [3.25, 2.517, 12.323], [7.799, 2.406, 11.651], [9.252, 0.925, 7.536], [0.346, 1.408, 5.402], [3.864, 3.678, 11.311], [6.62, 9.999, 7.398], [1.799, 3.466, 8.346], [5.679, 4.941, 7.173], [5.818, 0.955, 5.225], [1.388, 8.24, 11.282], [1.825, 1.175, 6.08], [5.499, 6.995, 10.789], [1.164, 7.209, 6.291], [4.845, 2.131, 5.776], [5.746, 4.946, 5.54], [5.902, 3.763, 9.42], [0.84, 0.636, 14.322], [1.703, 10.051, 6.086], [1.228, 1.438, 10.22], [5.04, 7.552, 12.254], [8.305, 6.204, 11.52], [6.662, 5.915, 11.357], [5.318, 7.782, 7.414], [0.31, 5.913, 6.865], [3.46, 8.271, 5.739], [1.736, 1.937, 11.728], [8.858, 8.914, 8.564], [5.643, 9.071, 8.347], [2.847, 8.683, 10.605], [2.117, 8.838, 8.164], [7.311, 4.863, 5.075], [4.976, 3.59, 5.024], [1.847, 2.175, 7.368], [2.095, 8.552, 6.566], [9.578, 7.573, 9.144], [1.007, 9.662, 11.996], [5.924, 8.265, 9.796], [9.296, 1.217, 5.906], [9.46, 5.158, 11.781], [3.289, 3.877, 8.819], [4.357, 10.012, 8.665], [9.771, 6.56, 7.89], [8.486, 6.957, 10.114], [6.4, 3.652, 7.857], [5.002, 7.804, 5.814], [8.697, 2.614, 5.33], [0.391, 7.908, 10.033], [8.28, 0.032, 5.356], [7.996, 0.352, 9.995], [6.898, 0.193, 12.504], [2.88, 3.109, 13.776], [9.155, 0.023, 8.897], [8.024, 0.804, 11.559], [1.434, 7.088, 12.37], [6.719, 10.214, 5.761], [3.318, 1.574, 5.502], [5.481, 2.404, 7.286], [9.49, 0.661, 12.34], [0.052, 10.248, 13.174], [8.514, 4.124, 5.888], [2.492, 0.648, 9.652], [6.064, 8.851, 5.136], [4.412, 4.31, 9.912], [8.205, 7.088, 12.893], [1.253, 4.799, 7.597], [4.076, 9.852, 15.815], [6.159, 2.492, 21.153], [9.193, 9.624, 18.571], [7.624, 2.49, 22.545], [1.322, 7.439, 15.451], [7.718, 1.978, 14.66], [0.906, 5.992, 21.156], [0.906, 9.497, 21.152], [0.909, 2.495, 21.162], [8.882, 9.505, 20.955], [3.67, 7.746, 22.911], [5.86, 3.534, 16.065], [4.841, 8.996, 17.041], [10.004, 4.263, 19.398], [6.476, 4.238, 22.975], [3.633, 9.506, 20.956], [9.485, 2.376, 18.66], [7.032, 4.276, 13.57], [3.668, 4.244, 22.922], [5.046, 7.74, 21.446], [7.629, 5.989, 22.544], [4.899, 5.948, 17.181], [1.231, 7.745, 22.964], [8.884, 2.493, 20.963], [5.04, 0.742, 21.445], [8.012, 3.859, 15.288], [3.276, 9.104, 14.594], [8.292, 0.904, 17.894], [10.29, 0.745, 21.447], [3.689, 0.793, 18.999], [6.256, 4.422, 17.741], [3.545, 9.334, 18.666], [6.482, 7.74, 22.971], [3.823, 6.055, 18.907], [6.4, 7.456, 16.742], [7.629, 9.494, 22.541], [2.674, 2.594, 18.51], [10.283, 0.669, 19.43], [2.34, 4.777, 18.45], [2.378, 5.992, 22.541], [6.156, 9.492, 21.156], [2.377, 2.494, 22.55], [8.916, 4.244, 22.918], [2.487, 7.51, 18.193], [1.224, 0.742, 22.974], [0.796, 2.421, 17.76], [4.941, 4.228, 19.256], [2.734, 10.18, 16.767], [9.875, 3.995, 14.611], [8.916, 0.742, 22.92], [2.217, 4.975, 15.597], [10.056, 5.89, 17.064], [9.118, 5.968, 18.796], [6.473, 0.742, 22.97], [7.725, 8.772, 17.4], [3.666, 0.745, 22.918], [1.228, 4.246, 22.976], [10.294, 7.745, 21.443], [1.136, 9.414, 15.588], [1.46, 6.112, 16.974], [10.292, 4.242, 21.45], [6.111, 8.034, 14.856], [8.883, 5.995, 20.959], [8.92, 7.746, 22.912], [3.636, 5.99, 20.959], [2.377, 9.497, 22.54], [3.633, 2.497, 20.964], [5.041, 4.239, 21.45], [7.208, 6.148, 18.329], [6.157, 5.988, 21.159], [6.387, 6.333, 13.718], [4.81, 7.843, 19.36], [4.657, 5.492, 14.152], [3.287, 2.704, 16.75], [10.494, 9.562, 17.118], [4.49, 1.498, 12.49], [3.052, 6.925, 13.877], [9.912, 7.742, 19.295], [10.492, 0.472, 9.762], [7.269, 0.2, 15.958], [8.161, 3.658, 17.518], [1.214, 2.762, 15.426], [9.786, 3.179, 12.473], [3.992, 4.02, 15.288], [7.307, 5.893, 15.634], [6.434, 2.292, 13.128], [10.107, 9.014, 14.12], [10.174, 6.58, 13.882], [4.973, 9.763, 13.005], [5.139, 0.356, 15.194]]}, "structure_after_r2SCAN": {"cell_angstrom": [10.5, 10.5, 28.0], "elements": "O O O O Si O Si O O O O O Si O O Si Si Si O Si Si O O O Si O Si O O Si O O O Si O O O O O Si Si O O Si O O O O O Si Si O O O O O O Si Si O Si O O O Si Si O O Si O O Si O Hf Hf O O O O O O O O O O O O Hf O O Hf Hf O O O Hf Hf O O Hf O Hf Hf O Hf Hf Hf Hf O O Hf O Hf O O O O O O O O O O Hf O O O O Hf Hf Hf Hf O O O O Hf O Hf O O Hf O O O O O Ca O O Ca O Ca Ca Sc O Sc O Ca Ca O", "tags": "01001111001000010100011011110001001000001110110010001011111100011010110121211222221112211222122211121112112111222212111121112122211212222221211111111111111111111", "positions_angstrom": [[7.958, 3.794, 7.384], [4.39, 5.937, 9.978], [5.118, 6.359, 5.084], [9.864, 5.05, 5.833], [2.915, 9.669, 9.282], [0.851, 2.933, 9.544], [3.094, 2.526, 12.273], [7.599, 2.384, 11.563], [9.252, 0.925, 7.536], [0.346, 1.408, 5.402], [3.805, 3.674, 11.292], [6.62, 9.999, 7.398], [1.799, 3.466, 8.346], [5.679, 4.941, 7.173], [5.818, 0.955, 5.225], [1.339, 8.276, 11.258], [1.825, 1.175, 6.08], [5.413, 6.981, 10.708], [1.164, 7.209, 6.291], [4.845, 2.131, 5.776], [5.746, 4.946, 5.54], [5.88, 3.762, 9.415], [0.561, 0.651, 14.24], [1.703, 10.051, 6.086], [1.147, 1.442, 10.17], [4.937, 7.527, 12.16], [8.182, 6.182, 11.48], [6.564, 5.886, 11.231], [5.318, 7.782, 7.414], [0.31, 5.913, 6.865], [3.46, 8.271, 5.739], [1.617, 1.934, 11.674], [8.858, 8.914, 8.564], [5.643, 9.071, 8.347], [2.813, 8.75, 10.626], [2.117, 8.838, 8.164], [7.311, 4.863, 5.075], [4.976, 3.59, 5.024], [1.847, 2.175, 7.368], [2.095, 8.552, 6.566], [9.564, 7.57, 9.14], [0.879, 9.696, 11.928], [5.908, 8.258, 9.774], [9.296, 1.217, 5.906], [9.347, 5.145, 11.748], [3.293, 3.833, 8.793], [4.357, 10.012, 8.665], [9.771, 6.56, 7.89], [8.465, 6.992, 10.124], [6.4, 3.652, 7.857], [5.002, 7.804, 5.814], [8.697, 2.614, 5.33], [0.396, 7.903, 9.987], [8.28, 0.032, 5.356], [7.863, 0.337, 9.909], [6.671, 0.178, 12.401], [2.658, 3.113, 13.706], [9.089, 0.023, 8.884], [7.812, 0.783, 11.475], [1.358, 7.124, 12.343], [6.719, 10.214, 5.761], [3.318, 1.574, 5.502], [5.481, 2.404, 7.286], [9.277, 0.632, 12.244], [-0.145, 10.242, 13.063], [8.514, 4.124, 5.888], [2.416, 0.664, 9.587], [6.064, 8.851, 5.136], [4.382, 4.298, 9.894], [8.024, 7.02, 12.873], [1.253, 4.799, 7.597], [3.716, 9.888, 15.729], [5.672, 2.473, 20.992], [8.77, 9.603, 18.432], [7.137, 2.471, 22.385], [1.016, 7.46, 15.395], [7.459, 1.987, 14.576], [0.419, 5.973, 20.995], [0.419, 9.478, 20.992], [0.422, 2.476, 21.002], [8.395, 9.486, 20.794], [3.183, 7.727, 22.751], [5.559, 3.5, 15.888], [4.438, 8.949, 16.912], [9.593, 4.253, 19.244], [5.989, 4.219, 22.814], [3.146, 9.488, 20.795], [9.143, 2.36, 18.512], [6.826, 4.267, 13.45], [3.181, 4.225, 22.762], [4.559, 7.722, 21.285], [7.141, 5.97, 22.384], [4.491, 5.879, 16.998], [0.744, 7.726, 22.804], [8.397, 2.474, 20.802], [4.553, 0.724, 21.284], [7.757, 3.87, 15.197], [2.928, 9.166, 14.498], [7.913, 0.915, 17.752], [9.803, 0.726, 21.287], [3.479, 0.775, 18.917], [5.862, 4.37, 17.583], [3.168, 9.324, 18.548], [5.994, 7.721, 22.81], [3.43, 6.032, 18.75], [6.002, 7.435, 16.62], [7.142, 9.475, 22.381], [2.388, 2.606, 18.435], [9.87, 0.636, 19.279], [1.929, 4.769, 18.328], [1.891, 5.973, 22.381], [5.668, 9.473, 20.995], [1.89, 2.475, 22.389], [8.429, 4.225, 22.758], [2.09, 7.494, 18.07], [0.737, 0.723, 22.813], [0.497, 2.396, 17.678], [4.492, 4.173, 19.085], [2.379, 10.224, 16.693], [9.628, 3.954, 14.539], [8.428, 0.723, 22.759], [1.898, 5.02, 15.473], [9.65, 5.881, 16.902], [8.686, 5.936, 18.628], [5.986, 0.724, 22.81], [7.307, 8.776, 17.252], [3.179, 0.726, 22.758], [0.741, 4.227, 22.816], [9.806, 7.726, 21.282], [0.792, 9.424, 15.506], [1.062, 6.092, 16.874], [9.805, 4.223, 21.29], [5.725, 7.998, 14.732], [8.396, 5.976, 20.798], [8.433, 7.727, 22.751], [3.149, 5.971, 20.798], [1.89, 9.478, 22.379], [3.146, 2.478, 20.803], [4.553, 4.22, 21.289], [6.769, 6.115, 18.207], [5.67, 5.969, 20.999], [6.144, 6.3, 13.608], [4.41, 7.814, 19.198], [4.408, 5.451, 13.992], [3.009, 2.744, 16.685], [10.084, 9.553, 16.984], [4.296, 1.477, 12.454], [2.84, 6.948, 13.965], [9.465, 7.714, 19.137], [10.391, 0.498, 9.771], [6.926, 0.222, 15.849], [7.796, 3.674, 17.4], [0.965, 2.739, 15.357], [9.575, 3.135, 12.41], [3.7, 4.063, 15.196], [6.951, 5.866, 15.553], [6.209, 2.311, 13.027], [9.892, 8.986, 13.962], [10.036, 6.517, 13.76], [4.737, 9.733, 12.938], [4.806, 0.371, 15.133]]}, "run_times": ["melt and quench of 2 cells with the learned potential PET-MAD, 64 runs (161 atoms): 2,062 to 7,058 s each on 4 vCPUs (AMD EPYC, Intel Xeon).", "r²SCAN relaxation, 128 runs (161 atoms): 92 to 856 s each on 16 vCPUs (AMD EPYC, Intel Xeon).", "HSE06 single point, 4 runs (161 atoms): 427 to 442 s each on 16 vCPUs (AMD EPYC)."]}